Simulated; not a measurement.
{"formula": "InCrO4", "space_group": "Cmcm", "property": "band gap and magnetic moments under pressure", "method": {"name": "r²SCAN+U (U = 1 eV on Cr), from cells of slightly less and more volume with the shape and atoms relaxed, at 0 K", "program": "dft", "known_error": "In our tests of r²SCAN on nine mostly stiff crystals without moments, the gap's dE/d ln V was on average 1.0 eV from the measured one and its dE/dP 7 meV per GPa, though a soft crystal's error per GPa can be many times that, and those tests say nothing of a magnet's slopes."}, "notes": ["The remaining notes are on the crystal's structure and ground state.", "r²SCAN+U can choose the wrong magnetic order, or give one to a crystal that really has none."], "caution": "The crystal's structure or ground state is in some doubt; see the notes after the results.", "values": {"gap_slope_with_pressure_meV_per_GPa": 19.7, "gap_slope_with_log_volume_eV": -1.5, "least_direct_gap_slope_with_log_volume_eV": -1.47, "log_moment_slope_with_log_volume": 0.23, "hydrostatic_bulk_modulus_GPa": 76.2}, "structure": {"cell": {"a": 5.728, "b": 8.249, "c": 6.678}, "sites": [["In", "4a", 0, 0, 0], ["Cr", "4c", 0, 0.3634, 0.25], ["O", "8f", 0, 0.2596, 0.0391], ["O", "8g", 0.2411, 0.9787, 0.25]], "relaxed_in": "r²SCAN+U (U = 1 eV on Cr)", "starting_structure": "a calculated one from the Open Quantum Materials Database"}, "ground_state": {"method": "r²SCAN+U", "program": "dft", "energy_above_hull_meV_per_atom": 73, "band_gap_eV": 0.56, "magnetic_order": "antiferromagnetic", "kind_of_order_is_decided_in_this_method": false}, "notes_on_the_results": {"notes": ["With 2% less and more volume (steps of 0.02 in ln V), and the shape and atoms relaxed, in the same magnetic order, the pressure changes by +1.54 and −1.51 GPa, which is a bulk modulus of 76.2 GPa. Each 1% of volume changes a by 0.08%, b by 0.68% and c by 0.24%.", "The r²SCAN+U gap changes by +30 meV when squeezed and by −30 meV when stretched, so dE/d ln V is −1.50 eV and dE/dP is 19.7 meV per GPa.", "The least direct gap changes by +29 meV when squeezed and by −29 meV when stretched, so its dE/d ln V is −1.47 eV and its dE/dP is 19.3 meV per GPa.", "The integral of the spin density's size, which is 0.22 μB per atom, changes by −0.45% when squeezed and by +0.49% when stretched, so d ln m/d ln V is 0.23.", "The remaining notes are on the crystal's structure and ground state.", "The magnetic order is undecided, since the lowest states are too close to rank with confidence.", "The gap depends on the order: in r²SCAN+U and on the same k-points, another state, with a net moment of 1.0 μB per formula unit, has a gap that is 0.37 eV narrower.", "In our tests on oxides of tetravalent or pentavalent Cr, so narrow a gap in r²SCAN with a U was typically a quarter of HSE06's. So it may be several times too narrow, though the only one that we could set against measurement was too wide."]}, "run_times": {"this_property": ["r²SCAN+U relaxation in a fixed cell, 6 runs (12 atoms, 240 k-points, spin-polarised): from 17 s (2 steps) to 39 s (5 steps) on 16 vCPUs (AMD EPYC), summing to 2.8 min.", "r²SCAN+U single point with band energies, 3 runs (12 atoms, 240 k-points, bands at 36 k-points, spin-polarised): 14 to 18 s each on 16 vCPUs (AMD EPYC), summing to 48 s.", "Together these used 58 vCPU-minutes."]}}